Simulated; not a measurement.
{"formula": "BaSc2S4", "space_group": "Pnma", "property": "infrared spectrum", "method": {"name": "r²SCAN, from the harmonic vibrations at Γ and the Born charges", "program": "dft", "known_error": "In our tests of r²SCAN on 200 measured infrared and Raman lines of 41 crystals, half of the frequencies were within 1.6% and nine in ten within 7%, soft ones worst, but no intensity was compared with a measurement."}, "notes": ["By symmetry, the optical modes are 14Ag + 7B1g + 14B2g + 7B3g, seen in Raman spectra alone; 13B1u + 6B2u + 13B3u, seen in infrared spectra alone; and 7Au, seen in neither.", "Only a few kinds of bond are examined in naming a mode's motion, so it may also stretch others.", "The lines are at their harmonic, transverse frequencies. Stability away from Γ wasn't calculated. Intensities are areas, averaged over directions and for a mole of the formula as it's written. A relative one has the largest as 100, and is null where symmetry forbids the line. Brackets give the direction of the field that is absorbed. Only the main shares of the kinetic energy are given.", "The remaining notes are on the crystal's structure and ground state.", "The gap in r²SCAN is typically 20 to 30% too narrow, by our tests."], "caution": "Some of these results are doubtful; see the notes after them.", "structure": {"cell": {"a": 11.963, "b": 3.841, "c": 13.92}, "sites": [["Ba", "4c", 0.2404, 0.25, 0.1651], ["Sc", "4c", 0.0626, 0.25, 0.3929], ["Sc", "4c", 0.0776, 0.25, 0.9002], ["S", "4c", 0.0794, 0.25, 0.5746], ["S", "4c", 0.295, 0.25, 0.8503], ["S", "4c", 0.3824, 0.25, 0.5221], ["S", "4c", 0.475, 0.25, 0.2836]], "relaxed_in": "r²SCAN", "starting_structure": "a calculated one from the Alexandria database"}, "values": {"infrared_active_lines": 32, "strongest_line_cm-1": 265, "its_intensity_km_per_mol": 769, "total_intensity_km_per_mol": 4722, "highest_polar_longitudinal_frequency_cm-1": 379, "lines": [{"frequency_cm-1": 60, "symmetry": "B3u (∥ a)", "relative_intensity": 0, "raman_active": false, "kinetic_energy": "Ba 63%, S 23%"}, {"frequency_cm-1": 64, "symmetry": "Au", "relative_intensity": null, "raman_active": false, "kinetic_energy": "Ba 70%, S 16%"}, {"frequency_cm-1": 65, "symmetry": "Ag", "relative_intensity": null, "raman_active": true, "kinetic_energy": "Ba 63%, S 20%, Sc 17%"}, {"frequency_cm-1": 71, "symmetry": "B1g", "relative_intensity": null, "raman_active": true, "kinetic_energy": "Ba 87%"}, {"frequency_cm-1": 71, "symmetry": "B1u (∥ c)", "relative_intensity": 0, "raman_active": false, "kinetic_energy": "Ba 59%, S 21%, Sc 21%"}, {"frequency_cm-1": 74, "symmetry": "B3g", "relative_intensity": null, "raman_active": true, "kinetic_energy": "Ba 94%"}, {"frequency_cm-1": 79, "symmetry": "Ag", "relative_intensity": null, "raman_active": true, "kinetic_energy": "Ba 85%"}, {"frequency_cm-1": 84, "symmetry": "Au", "relative_intensity": null, "raman_active": false, "kinetic_energy": "Sc 57%, S 43%"}, {"frequency_cm-1": 85, "symmetry": "B2g", "relative_intensity": null, "raman_active": true, "kinetic_energy": "Ba 85%"}, {"frequency_cm-1": 92, "symmetry": "B3u (∥ a)", "relative_intensity": 0, "raman_active": false, "kinetic_energy": "S 46%, Sc 45%"}, {"frequency_cm-1": 98, "symmetry": "Au", "relative_intensity": null, "raman_active": false, "kinetic_energy": "Sc 44%, S 29%, Ba 27%"}, {"frequency_cm-1": 99, "symmetry": "B2g", "relative_intensity": null, "raman_active": true, "kinetic_energy": "Ba 80%"}, {"frequency_cm-1": 100, "symmetry": "B2u (∥ b)", "relative_intensity": 0, "raman_active": false, "kinetic_energy": "Ba 58%, Sc 28%"}, {"frequency_cm-1": 103, "symmetry": "B2u (∥ b)", "relative_intensity": 0, "raman_active": false, "kinetic_energy": "Sc 64%, S 34%"}, {"frequency_cm-1": 105, "symmetry": "B1g", "relative_intensity": null, "raman_active": true, "kinetic_energy": "Sc 57%, S 34%"}, {"frequency_cm-1": 106, "symmetry": "B1u (∥ c)", "relative_intensity": 0, "raman_active": false, "kinetic_energy": "Sc 42%, S 39%, Ba 18%"}, {"frequency_cm-1": 113, "symmetry": "B3g", "relative_intensity": null, "raman_active": true, "kinetic_energy": "Sc 72%, S 28%"}, {"frequency_cm-1": 118, "symmetry": "Ag", "relative_intensity": null, "raman_active": true, "kinetic_energy": "Sc 44%, S 28%, Ba 27%"}, {"frequency_cm-1": 120, "symmetry": "B3g", "relative_intensity": null, "raman_active": true, "kinetic_energy": "Sc 64%, S 33%"}, {"frequency_cm-1": 124, "symmetry": "B1u (∥ c)", "relative_intensity": 13, "raman_active": false, "kinetic_energy": "Ba 56%, S 29%"}, {"frequency_cm-1": 127, "symmetry": "B3u (∥ a)", "relative_intensity": 4, "raman_active": false, "kinetic_energy": "Ba 38%, S 37%, Sc 25%"}, {"frequency_cm-1": 127, "symmetry": "B1g", "relative_intensity": null, "raman_active": true, "kinetic_energy": "Sc 75%, S 22%"}, {"frequency_cm-1": 128, "symmetry": "B2g", "relative_intensity": null, "raman_active": true, "kinetic_energy": "S 60%, Sc 37%"}, {"frequency_cm-1": 142, "symmetry": "B3u (∥ a)", "relative_intensity": 15, "raman_active": false, "kinetic_energy": "S 41%, Ba 36%, Sc 23%"}, {"frequency_cm-1": 149, "symmetry": "B1u (∥ c)", "relative_intensity": 0, "raman_active": false, "kinetic_energy": "S 48%, Sc 46%"}, {"frequency_cm-1": 150, "symmetry": "B2g", "relative_intensity": null, "raman_active": true, "kinetic_energy": "S 44%, Sc 41%"}, {"frequency_cm-1": 166, "symmetry": "Ag", "relative_intensity": null, "raman_active": true, "kinetic_energy": "S 80%"}, {"frequency_cm-1": 167, "symmetry": "B1u (∥ c)", "relative_intensity": 7, "raman_active": false, "kinetic_energy": "S 94%"}, {"frequency_cm-1": 171, "symmetry": "B1u (∥ c)", "relative_intensity": 9, "raman_active": false, "kinetic_energy": "S 48%, Sc 32%, Ba 19%"}, {"frequency_cm-1": 175, "symmetry": "B3u (∥ a)", "relative_intensity": 0, "raman_active": false, "kinetic_energy": "S 55%, Sc 33%"}, {"frequency_cm-1": 179, "symmetry": "Ag", "relative_intensity": null, "raman_active": true, "kinetic_energy": "S 62%, Sc 35%"}, {"frequency_cm-1": 182, "symmetry": "B2g", "relative_intensity": null, "raman_active": true, "kinetic_energy": "S 68%, Sc 22%"}, {"frequency_cm-1": 185, "symmetry": "B2g", "relative_intensity": null, "raman_active": true, "kinetic_energy": "S 65%, Sc 35%"}, {"frequency_cm-1": 189, "symmetry": "Ag", "relative_intensity": null, "raman_active": true, "kinetic_energy": "S 60%, Sc 33%"}, {"frequency_cm-1": 189, "symmetry": "B3u (∥ a)", "relative_intensity": 24, "raman_active": false, "kinetic_energy": "S 84%, Sc 15%"}, {"frequency_cm-1": 198, "symmetry": "B3u (∥ a)", "relative_intensity": 0, "raman_active": false, "kinetic_energy": "S 82%, Sc 18%"}, {"frequency_cm-1": 203, "symmetry": "B2u (∥ b)", "relative_intensity": 56, "raman_active": false, "kinetic_energy": "S 86%", "motion": "stretches Sc–S"}, {"frequency_cm-1": 204, "symmetry": "Au", "relative_intensity": null, "raman_active": false, "kinetic_energy": "S 84%", "motion": "stretches Sc–S"}, {"frequency_cm-1": 205, "symmetry": "B1g", "relative_intensity": null, "raman_active": true, "kinetic_energy": "S 80%, Sc 20%", "motion": "stretches Sc–S"}, {"frequency_cm-1": 205, "symmetry": "B3g", "relative_intensity": null, "raman_active": true, "kinetic_energy": "S 79%, Sc 20%", "motion": "stretches Sc–S"}, {"frequency_cm-1": 207, "symmetry": "Ag", "relative_intensity": null, "raman_active": true, "kinetic_energy": "Sc 52%, S 47%"}, {"frequency_cm-1": 210, "symmetry": "B1u (∥ c)", "relative_intensity": 31, "raman_active": false, "kinetic_energy": "S 83%, Sc 17%"}, {"frequency_cm-1": 213, "symmetry": "B2u (∥ b)", "relative_intensity": 61, "raman_active": false, "kinetic_energy": "S 84%, Sc 16%", "motion": "stretches Sc–S"}, {"frequency_cm-1": 213, "symmetry": "Au", "relative_intensity": null, "raman_active": false, "kinetic_energy": "S 80%, Sc 19%", "motion": "stretches Sc–S"}, {"frequency_cm-1": 215, "symmetry": "B2g", "relative_intensity": null, "raman_active": true, "kinetic_energy": "S 54%, Sc 46%"}, {"frequency_cm-1": 216, "symmetry": "Ag", "relative_intensity": null, "raman_active": true, "kinetic_energy": "S 72%, Sc 26%"}, {"frequency_cm-1": 217, "symmetry": "B3g", "relative_intensity": null, "raman_active": true, "kinetic_energy": "S 76%, Sc 24%", "motion": "stretches Sc–S"}, {"frequency_cm-1": 218, "symmetry": "B1g", "relative_intensity": null, "raman_active": true, "kinetic_energy": "S 74%, Sc 25%", "motion": "stretches Sc–S"}, {"frequency_cm-1": 228, "symmetry": "Au", "relative_intensity": null, "raman_active": false, "kinetic_energy": "S 80%, Sc 20%", "motion": "stretches Sc–S"}, {"frequency_cm-1": 229, "symmetry": "B2u (∥ b)", "relative_intensity": 39, "raman_active": false, "kinetic_energy": "S 78%, Sc 21%", "motion": "stretches Sc–S"}, {"frequency_cm-1": 233, "symmetry": "B2g", "relative_intensity": null, "raman_active": true, "kinetic_energy": "S 81%, Sc 18%"}, {"frequency_cm-1": 234, "symmetry": "B2u (∥ b)", "relative_intensity": 83, "raman_active": false, "kinetic_energy": "S 67%, Sc 32%", "motion": "stretches Sc–S"}, {"frequency_cm-1": 234, "symmetry": "Au", "relative_intensity": null, "raman_active": false, "kinetic_energy": "S 67%, Sc 31%", "motion": "stretches Sc–S"}, {"frequency_cm-1": 240, "symmetry": "B1g", "relative_intensity": null, "raman_active": true, "kinetic_energy": "S 92%", "motion": "stretches Sc–S"}, {"frequency_cm-1": 241, "symmetry": "B3g", "relative_intensity": null, "raman_active": true, "kinetic_energy": "S 90%", "motion": "stretches Sc–S"}, {"frequency_cm-1": 243, "symmetry": "Ag", "relative_intensity": null, "raman_active": true, "kinetic_energy": "S 87%", "motion": "stretches Sc–S"}, {"frequency_cm-1": 243, "symmetry": "B3u (∥ a)", "relative_intensity": 44, "raman_active": false, "kinetic_energy": "S 57%, Sc 42%", "motion": "stretches Sc–S"}, {"frequency_cm-1": 244, "symmetry": "B3g", "relative_intensity": null, "raman_active": true, "kinetic_energy": "S 89%", "motion": "stretches Sc–S"}, {"frequency_cm-1": 244, "symmetry": "B1g", "relative_intensity": null, "raman_active": true, "kinetic_energy": "S 89%", "motion": "stretches Sc–S"}, {"frequency_cm-1": 245, "symmetry": "B2g", "relative_intensity": null, "raman_active": true, "kinetic_energy": "S 69%, Sc 31%", "motion": "stretches Sc–S"}, {"frequency_cm-1": 245, "symmetry": "B1u (∥ c)", "relative_intensity": 15, "raman_active": false, "kinetic_energy": "S 65%, Sc 35%", "motion": "stretches Sc–S"}, {"frequency_cm-1": 255, "symmetry": "Ag", "relative_intensity": null, "raman_active": true, "kinetic_energy": "S 61%, Sc 39%", "motion": "stretches Sc–S"}, {"frequency_cm-1": 259, "symmetry": "B2g", "relative_intensity": null, "raman_active": true, "kinetic_energy": "S 71%, Sc 29%", "motion": "stretches Sc–S"}, {"frequency_cm-1": 261, "symmetry": "B3u (∥ a)", "relative_intensity": 16, "raman_active": false, "kinetic_energy": "S 92%", "motion": "stretches Sc–S"}, {"frequency_cm-1": 265, "symmetry": "B1u (∥ c)", "relative_intensity": 100, "raman_active": false, "kinetic_energy": "S 65%, Sc 35%", "motion": "stretches Sc–S"}, {"frequency_cm-1": 275, "symmetry": "B1u (∥ c)", "relative_intensity": 16, "raman_active": false, "kinetic_energy": "S 72%, Sc 27%", "motion": "stretches Sc–S"}, {"frequency_cm-1": 279, "symmetry": "B3u (∥ a)", "relative_intensity": 65, "raman_active": false, "kinetic_energy": "Sc 51%, S 49%", "motion": "stretches Sc–S"}, {"frequency_cm-1": 288, "symmetry": "Ag", "relative_intensity": null, "raman_active": true, "kinetic_energy": "S 64%, Sc 35%", "motion": "stretches Sc–S"}, {"frequency_cm-1": 295, "symmetry": "B2g", "relative_intensity": null, "raman_active": true, "kinetic_energy": "S 54%, Sc 46%", "motion": "stretches Sc–S"}, {"frequency_cm-1": 297, "symmetry": "Ag", "relative_intensity": null, "raman_active": true, "kinetic_energy": "S 79%, Sc 21%", "motion": "stretches Sc–S"}, {"frequency_cm-1": 311, "symmetry": "B1u (∥ c)", "relative_intensity": 11, "raman_active": false, "kinetic_energy": "S 91%"}, {"frequency_cm-1": 317, "symmetry": "B2g", "relative_intensity": null, "raman_active": true, "kinetic_energy": "S 88%", "motion": "stretches Sc–S"}, {"frequency_cm-1": 318, "symmetry": "B3u (∥ a)", "relative_intensity": 0, "raman_active": false, "kinetic_energy": "S 94%", "motion": "stretches Sc–S"}, {"frequency_cm-1": 321, "symmetry": "Ag", "relative_intensity": null, "raman_active": true, "kinetic_energy": "S 60%, Sc 40%", "motion": "stretches Sc–S"}, {"frequency_cm-1": 326, "symmetry": "B3u (∥ a)", "relative_intensity": 0, "raman_active": false, "kinetic_energy": "S 51%, Sc 48%", "motion": "stretches Sc–S"}, {"frequency_cm-1": 333, "symmetry": "B2g", "relative_intensity": null, "raman_active": true, "kinetic_energy": "S 75%, Sc 24%", "motion": "stretches Sc–S"}, {"frequency_cm-1": 338, "symmetry": "Ag", "relative_intensity": null, "raman_active": true, "kinetic_energy": "S 72%, Sc 28%", "motion": "stretches Sc–S"}, {"frequency_cm-1": 340, "symmetry": "B1u (∥ c)", "relative_intensity": 0, "raman_active": false, "kinetic_energy": "S 54%, Sc 45%", "motion": "stretches Sc–S"}, {"frequency_cm-1": 349, "symmetry": "B2g", "relative_intensity": null, "raman_active": true, "kinetic_energy": "S 54%, Sc 45%", "motion": "stretches Sc–S"}, {"frequency_cm-1": 356, "symmetry": "B1u (∥ c)", "relative_intensity": 2, "raman_active": false, "kinetic_energy": "S 54%, Sc 46%", "motion": "stretches Sc–S"}, {"frequency_cm-1": 369, "symmetry": "B3u (∥ a)", "relative_intensity": 0, "raman_active": false, "kinetic_energy": "S 53%, Sc 47%", "motion": "stretches Sc–S"}]}, "ground_state": {"method": "r²SCAN", "program": "dft", "energy_above_hull_meV_per_atom": 0, "magnetic_order": "none"}, "notes_on_the_results": {"notes": ["The second strongest line, at 234 cm⁻¹, is 83% as strong as the strongest, so a small error could make them change places.", "The Born charges, as means over directions and each element's atoms, are 2.77 for Ba, 3.85 for Sc and −2.62 for S. A line's dipole needn't follow from the mean Born charges, since their principal values run from 3.06 to 4.49 for Sc and from −3.56 to −1.85 for S."]}, "run_times": {"this_property": ["r²SCAN DFPT Γ-point phonons, permittivity and Born charges with their ground state (28 atoms, 24 k-points, further k-points of its own for the field's response): 1.8 min on 16 vCPUs (AMD EPYC)."]}}